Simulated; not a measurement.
{"formula": "C13H18N4S", "space_group": "P-1", "property": "refractive index and optical absorption", "method": {"name": "r²SCAN+rVV10 by independent particles, moved to HSE06's gap, without excitons, local fields, phonons or spin–orbit coupling", "program": "dft", "known_error": "In our tests on three crystals of molecules or rare-gas atoms the refractive index was 6 to 9% too high, partly because their relaxed cells are denser than the measured ones."}, "notes": ["Local fields, which are strong in a molecule or a molecular ion, would lower the index most along its bonds, and can halve the birefringence.", "The onsets rest on HSE06's gap, which is too narrow in such crystals, and leave out excitons, which lower a real edge and so take back much of that error, or reverse it. In our two tests, that gap lay 0.3 and 0.4 eV above the measured edge of absorption.", "Coordinates of k are in the reciprocal axes of the conventional cell.", "The remaining notes are on the crystal's structure and ground state.", "In a crystal of molecules, the gap in r²SCAN+rVV10 was typically 35 to 45% narrower than by G₀W₀ in our tests."], "structure": {"cell": {"a": 7.474, "b": 8.677, "c": 11.246, "alpha": 84.07, "beta": 78.96, "gamma": 65.69}, "sites": [["C", "2i", 0.0381, 0.4925, 0.3114], ["C", "2i", 0.0584, 0.7288, 0.3889], ["C", "2i", 0.1061, 0.159, 0.6613], ["C", "2i", 0.1303, 0.4008, 0.7373], ["C", "2i", 0.1338, 0.5548, 0.3763], ["C", "2i", 0.1636, 0.9729, 0.649], ["C", "2i", 0.2034, 0.2247, 0.7241], ["C", "2i", 0.2315, 0.4786, 0.8007], ["C", "2i", 0.276, 0.7284, 0.0974], ["C", "2i", 0.2941, 0.9704, 0.9598], ["C", "2i", 0.3117, 0.4396, 0.4314], ["C", "2i", 0.3966, 0.1141, 0.7696], ["C", "2i", 0.4256, 0.939, 0.3327], ["H", "2i", 0.0937, 0.357, 0.3001], ["H", "2i", 0.0859, 0.9544, 0.5826], ["H", "2i", 0.1302, 0.7799, 0.4398], ["H", "2i", 0.1568, 0.6161, 0.7969], ["H", "2i", 0.1186, 0.9169, 0.7352], ["H", "2i", 0.1228, 0.744, 0.0999], ["H", "2i", 0.2296, 0.438, 0.8963], ["H", "2i", 0.2945, 0.3245, 0.4694], ["H", "2i", 0.3227, 0.901, 0.6216], ["H", "2i", 0.2814, 0.7937, 0.1733], ["H", "2i", 0.3736, 0.5949, 0.1004], ["H", "2i", 0.3871, 0.4449, 0.7591], ["H", "2i", 0.2874, 1.0118, 0.2974], ["H", "2i", 0.3329, 0.5019, 0.5038], ["H", "2i", 0.4467, 0.4009, 0.3633], ["H", "2i", 0.4203, 0.1872, 0.8339], ["H", "2i", 0.4186, 0.8241, 0.3786], ["H", "2i", 0.4409, 1.0141, 0.399], ["N", "2i", 0.3416, 0.8032, 0.9863], ["N", "2i", 0.3882, 0.9669, 0.8429], ["N", "2i", 0.4596, 0.7081, 0.8914], ["N", "2i", 0.4892, 0.807, 0.8054], ["S", "2i", 0.1639, 0.1359, 0.048]], "relaxed_in": "r²SCAN+rVV10", "starting_structure": "a measured one from the Crystallography Open Database"}, "values": {"refractive_index_at_long_wavelengths": 1.74, "electronic_permittivity": 3.02, "refractive_index_at_589_nm": 1.77, "refractive_index_at_589_nm_by_polarisation": {"at 36° from a": 1.68, "at 26° from c": 1.76, "at 29° from b": 1.88}, "birefringence_at_long_wavelengths": 0.184, "birefringence_at_589_nm": 0.206, "abbe_number": 28, "onset_of_direct_absorption_at_1_per_μm_eV": 4.72, "onset_above_band_gap_eV": 0.01, "onset_of_direct_absorption_at_10_per_μm_eV": 4.75, "direct_absorption_at_589_nm_per_μm": 0, "efficiency_of_an_ideal_solar_cell_0.5_μm_thick_by_direct_absorption_percent": 0.0}, "ground_state": {"method": "r²SCAN+rVV10", "program": "dft", "energy_above_hull_meV_per_atom": 190, "magnetic_order": "none"}, "notes_on_the_results": {"notes": ["Every transition is moved up by 0.95 eV, which makes the least direct gap 4.72 eV, as in HSE06. That is also its band gap, to within 0.02 eV.", "The transition across r²SCAN+rVV10's least direct gap, at a point near k = (0.2, 0.02, 0.39), is weak: its Kane energy 2|p|²/m is 0.06 eV, as a mean over polarisations. The first transition at that point whose mean Kane energy is 1 eV or more lies 0.78 eV higher. But absorption is strong just above that gap, so the transition across the least direct gap doesn't describe the edge.", "The polarisations' onsets lie close together: their spread, from where one reaches 1 per μm to where all do, is 0.04 eV.", "Up to 12 eV, the mean ε₂, smoothed by 0.1 eV, has 5 peaks, of which the lowest in energy and the most prominent are 0.79 at 4.8 eV, 4.7 at 5.5 eV, 4.3 at 6.0 eV and 1.9 at 7.7 eV.", "The remaining notes are on the crystal's structure and ground state.", "Its volume ends 9% smaller than in the measured structure from which it began. The calculation leaves out thermal and zero-point expansion."]}, "run_times": {"this_property": ["HSE06 single point with band energies (72 atoms, 12 k-points, bands at 8 k-points): 41 s on 32 vCPUs (Intel Xeon).", "r²SCAN+rVV10 single point with independent-particle optics (72 atoms, 32 k-points, 261 bands, k·p interpolation between the k-points): 52 s on 16 vCPUs (Intel Xeon).", "r²SCAN+rVV10 single point with independent-particle optics (72 atoms, 32 k-points, 1 k-point for the optics, 106 empty bands): 52 s on 16 vCPUs (Intel Xeon).", "Together these used 50 vCPU-minutes."]}}